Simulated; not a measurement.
{"formula": "PmGdO2I2", "space_group": "P4mm", "property": "magnetic ground state among collinear orders", "method": {"name": "r²SCAN+rVV10", "program": "our DFT code", "known_error": "On compounds whose moments are Gd's in our tests, it told rightly whether a magnet has a net moment or is an antiferromagnet in 74 of 88, and gave a net moment to 14 of the 68 antiferromagnets. Its competing phases and elements may have used any of our builds. Put on one zero, their energies agreed within 0.13 meV per atom in nine of ten, but about one magnetic run in fifty ended in another state."}, "notes": ["The moments are spins alone, and a site's is that within a sphere whose radius is about 0.4 of its atom's shortest bond.", "The values with spin–orbit coupling rest on a further run, with no atom moved and the spins started along c. All the others leave it out. That run, and the one without it on the same k-points, are VASP's in r²SCAN, since our DFT code can't add it with our PAW files that hold 4f electrons in the core. VASP's hold them there too.", "Pm is calculated as trivalent, with its 4f electrons held in the core, so their moment and levels are left out. Its PAW file is pslibrary's, regenerated with an added f projector that was set by agreement with VASP.", "The gap in r²SCAN+rVV10 is usually too narrow, but the 4f levels that are left out, above all Pr's and Tb's, can really lie inside a wide gap, and make the real one narrower still.", "With spin–orbit coupling a gap in r²SCAN+rVV10 is usually too narrow, so it needn't be nearer the real one than the gap without.", "The ground state's values with spin–orbit coupling are our DFT code's without it, plus the changes that VASP finds in r²SCAN, since our DFT code can't add it with our PAW files that hold 4f electrons in the core."], "caution": "Some of these results are doubtful; see the notes after them.", "structure": {"cell": {"a": 3.999, "c": 9.203}, "sites": [["Pm", "1a", 0, 0, 0], ["Gd", "1b", 0.5, 0.5, 0.2469], ["O", "2c", 0.5, 0, 0.127], ["I", "1a", 0, 0, 0.4505], ["I", "1b", 0.5, 0.5, 0.7956]], "relaxed_in": "r²SCAN+rVV10", "starting_structure": "a calculated one from the Open Quantum Materials Database"}, "values": {"magnetic_order_without_the_4f_moments_of_Pm": "antiferromagnetic", "kind_of_order_is_decided_in_this_method": true, "net_moment_without_the_4f_moments_of_Pm_μB_per_formula_unit": 0.0, "site_moments_without_the_4f_moments_of_Pm_μB": {"Gd": [6.86, -6.86]}, "with_spin_orbit": {"sizes_of_spin_moments_without_the_4f_moments_of_Pm_μB": {"Gd": 6.83}}, "without_it_on_the_same_k_points": {"sizes_of_spin_moments_without_the_4f_moments_of_Pm_μB": {"Gd": 6.86}}, "list_of_orders": [{"order": "the ground state's order (spins opposed in all of the Gd–Gd pairs at 4.00 Å and none at 9.20 Å)", "energy_meV_per_magnetic_atom": -1.8}, {"order": "spins opposed in all of the Gd–Gd pairs at 4.00 Å and all at 9.20 Å", "energy_meV_per_magnetic_atom": -1.8}, {"order": "spins opposed in half of the Gd–Gd pairs at 4.00 Å and all at 9.20 Å", "energy_meV_per_magnetic_atom": -1.0}, {"order": "spins opposed in half of the Gd–Gd pairs at 4.00 Å and none at 9.20 Å", "energy_meV_per_magnetic_atom": -1.0}, {"order": "parallel spins", "energy_meV_per_magnetic_atom": 0}]}, "ground_state": {"method": "r²SCAN+rVV10", "program": "our DFT code", "energy_above_hull_meV_per_atom": 2}, "notes_on_the_results": {"notes": ["By their coarse meshes of k-points, the list's energies can be several meV off.", "Spins are opposed in all of the Gd–Gd pairs at 4.00 Å and in none at 5.66 Å. The spins form alternating (110) layers, 2.8 Å apart.", "This is the lowest state found from six collinear starts. The list's distances and energies, per Gd, are from rougher runs with fewer k-points, on the structure relaxed from parallel spins. With the full k-points, and relaxed only where that promised a gain, this state lies 1.8 meV per Gd below parallel spins. Relaxing this order promised next to no gain, so its structure is the one to which the parallel start relaxed. The list leaves out further states, from 0.0 up.", "The ground state's band edges weren't searched for again with spin–orbit coupling, so its gap with that may be too wide."]}}